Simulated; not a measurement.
{"formula": "MgMnB14", "space_group": "Imma", "property": "effective masses", "method": {"name": "r²SCAN without spin–orbit coupling or phonons, as the bare bands' conductivity masses, averaged over each edge's carriers at 300 K", "program": "The DFT code and BoltzTraP2 26.3.1", "known_error": "Our tests don't cover masses that fail their checks, or that are from a gap under 0.1 eV."}, "notes": ["Carrier masses, by BoltzTraP2 on the DFT code's bands in r²SCAN without spin–orbit coupling, whose gap is 0.08 eV. They are averaged over the carriers in all of a band edge's valleys at 300 K, with one relaxation time. Below, k is in the reciprocal axes of the conventional cell. The figures in these notes are only a guide, and aren't given as values.", "The remaining notes are on the crystal's structure and ground state.", "r²SCAN can choose the wrong magnetic order, or give one to a crystal that really has none."], "caution": "Some of these results are doubtful; see the notes after them.", "structure": {"cell": {"a": 5.924, "b": 10.414, "c": 8.118}, "sites": [["Mg", "4e", 0, 0.25, 0.637], ["Mn", "4c", 0.25, 0.25, 0.25], ["B", "8h", 0, 0.0833, 0.1745], ["B", "8h", 0, 0.1408, 0.3818], ["B", "8h", 0, 0.1665, 0.973], ["B", "16j", 0.1571, 0.0642, 0.8369], ["B", "16j", 0.2469, 0.0789, 0.0454]], "relaxed_in": "r²SCAN", "starting_structure": "a calculated one from the Alexandria database"}, "values": {"electron_mass_mₑ": null, "hole_mass_mₑ": null}, "ground_state": {"method": "r²SCAN", "program": "dft", "energy_above_hull_meV_per_atom": 32, "magnetic_order": "antiferromagnetic"}, "notes_on_the_results": {"notes": ["Electrons, whose edge lies at the zone-boundary point k = (0.5, 0, 0.5): 0.23 mₑ along b, 0.25 along a and 0.55 along c, with a harmonic mean of 0.30. Their density-of-states mass, with all bands and valleys, is 0.28 mₑ. At the edge's own wavevector, the next band of its spin lies 0.52 eV higher. Among the states within 0.1 eV of the edge, that vertical distance falls to about 0.48 eV.", "Holes, whose edge lies at the zone-boundary point k = (0.5, 0, 0.5): 0.64 mₑ along b, 0.67 along a and 0.81 along c, with a harmonic mean of 0.70. Their density-of-states mass, with all bands and valleys, is 1.72 mₑ. At the edge's own wavevector, the next band of its spin lies 1.12 eV lower. Among the states within 0.1 eV of the edge, that vertical distance falls to about 0.13 eV.", "With a gap under 0.1 eV the masses are unsure, since a slight error in the levels could close it, or change a light mass greatly.", "The remaining notes are on the crystal's structure and ground state.", "Calculated moments can open a gap as narrow as this crystal's in one that is really a metal, as r²SCAN's do in TaSe₂, though a real gap may also be wider."]}, "run_times": {"this_property": ["r²SCAN single point with band energies, 5 runs (32 atoms, 160 k-points, spin-polarised): from 20 s (bands at 77 k-points) to 47 s (bands at 275 k-points) on 16 vCPUs (AMD EPYC), summing to 2.8 min.", "BoltzTraP2, band interpolation and Boltzmann transport (32 atoms, 6 bands, 581 irreducible k-points): 8 s on 4 vCPUs (AMD EPYC).", "Together these used 45 vCPU-minutes."]}}